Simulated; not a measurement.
{"formula": "LaCo2Si2", "space_group": "I4/mmm", "property": "phonon spectrum", "method": {"name": "harmonic phonons by finite displacements in r²SCAN", "program": "The DFT code for the forces and phonopy 4.13 for the interpolation, with our own scripts for the force constants and sums", "known_error": "In our tests on crystals that r²SCAN makes magnetic metals, the highest optical frequency at Γ, without any longitudinal shift, was typically 4% from the measured one and at worst 19% (12 crystals), but it gave a stable ferromagnet (hcp Co) a large imaginary mode in two programs."}, "notes": ["The force constants are from frozen waves at 8 distinct wavevectors, on a superlattice that is at least 11 Å across.", "Its magnetic state has less symmetry than its space group, as has any distortion that comes with it, which can split modes, and where it makes two kinds of one named point, the softer is listed.", "The electrons are smeared by 0.15 eV, which weakens any anomaly that comes from the Fermi surface.", "The sums over the modes are given whether or not the crystal survives to each temperature, and leave out anharmonicity, thermal expansion, the electrons' part and the spins' part.", "The k-points can move a metal's low modes far: in our tests a denser mesh raised one by half in one metal, and made a large imaginary one real in another.", "The spectrum is that of this magnetic state, and weak moments that the real metal lacks could hide an instability.", "An instability that the Fermi surface causes between the calculated wavevectors could be missed, as could a weak one to a uniform strain.", "The Debye temperature is that of a Debye spectrum with the same mean frequency, and can lie far from the usual one, which rests on the sound waves.", "The dispersion's lines are in the reciprocal axes of the conventional cell, and run from Γ up to the wave that doubles the primitive cell. A point with * is interpolated, which is least sure for the lowest branches, and can make a real mode imaginary. The moments make some equivalent directions unlike. Each line is only one of those, and its indices don't say which.", "Wavevectors q are in the reciprocal axes of the conventional cell.", "The remaining notes are on the crystal's structure and ground state.", "r²SCAN can give a metal moments that are too large, or that the real one lacks, and can choose the wrong order."], "caution": "The crystal's structure or ground state is in some doubt; see the notes after the results.", "values": {"has_imaginary_modes": false, "highest_frequency_cm-1": 380, "optical_frequencies_at_gamma_cm-1": [140, 153, 155, 188, 202, 211, 308, 333, 366, 367, 378, 380], "frequencies_at_zone_boundary_cm-1": {"q = (1/2, 0, 1/2)": [85, 104, 115, 129, 152, 152, 171, 206, 209, 301, 314, 350, 358, 369, 374], "q = (0, 0, 1)": [102, 107, 117, 120, 124, 126, 179, 188, 212, 318, 324, 367, 369, 370, 372], "q = (1/2, 1/2, 0)": [104, 117, 124, 153, 160, 172, 182, 225, 234, 319, 331, 354, 356, 364, 364]}, "dispersion_cm-1": {"(ζ, 0, 0)": {"ζ = 0": [0, 0, 0, 140, 153, 155, 188, 202, 211, 308, 333, 366, 367, 378, 380], "ζ = 1/4*": [71, 77, 107, 132, 143, 152, 178, 204, 208, 292, 327, 361, 368, 369, 377], "ζ = 1/2*": [78, 103, 114, 140, 144, 162, 166, 205, 209, 298, 316, 350, 358, 369, 374], "ζ = 3/4*": [68, 98, 109, 132, 153, 164, 167, 194, 206, 310, 317, 359, 366, 370, 372], "ζ = 1": [102, 107, 117, 120, 124, 126, 179, 188, 212, 318, 324, 367, 369, 370, 372]}, "(ζ, ζ, 0)": {"ζ = 0": [0, 0, 0, 140, 153, 155, 188, 202, 211, 308, 333, 366, 367, 378, 380], "ζ = 1/8*": [53, 55, 72, 130, 147, 158, 181, 203, 207, 299, 329, 366, 367, 375, 377], "ζ = 1/4*": [95, 98, 107, 129, 138, 166, 181, 201, 204, 292, 325, 362, 366, 370, 373], "ζ = 3/8*": [104, 107, 116, 150, 153, 170, 193, 213, 215, 305, 326, 355, 360, 368, 369], "ζ = 1/2": [105, 119, 122, 145, 168, 170, 185, 225, 234, 320, 328, 348, 356, 366, 370]}, "(0, 0, ζ)": {"ζ = 0": [0, 0, 0, 140, 153, 155, 188, 202, 211, 308, 333, 366, 367, 378, 380], "ζ = 1/4*": [33, 33, 34, 139, 152, 154, 187, 200, 211, 308, 332, 366, 367, 377, 379], "ζ = 1/2*": [64, 64, 67, 134, 147, 148, 184, 196, 212, 311, 330, 366, 367, 375, 377], "ζ = 3/4*": [89, 91, 96, 127, 137, 137, 181, 190, 212, 315, 327, 367, 368, 372, 374], "ζ = 1": [102, 107, 117, 120, 124, 126, 179, 188, 212, 318, 324, 367, 369, 370, 372]}}, "density_of_states": {"bin_width_cm-1": 20, "percent_of_modes": [0, 0, 1, 3, 6, 10, 4, 11, 9, 5, 11, 1, 0, 0, 2, 6, 5, 6, 20, 0]}, "mean_frequency_cm-1": 228, "mean_frequency_by_element_cm-1": {"La": 115, "Co": 207, "Si": 306}, "debye_temperature_of_the_mean_frequency_K": 438, "widest_gap_cm-1": 51, "branch_groups": [{"branches": 9, "range_cm-1": [0, 234], "kinetic_energy_percent": {"Co": 53, "La": 33, "Si": 14}}, {"branches": 2, "range_cm-1": [285, 333], "kinetic_energy_percent": {"Si": 71, "Co": 28}}, {"branches": 4, "range_cm-1": [348, 380], "kinetic_energy_percent": {"Si": 83, "Co": 17}}], "zero_point_energy_meV_per_atom": 42.5, "vibrational_free_energy_meV_per_atom": {"50 K": 42, "100 K": 40, "200 K": 26, "298 K": 3, "600 K": -110, "1000 K": -318}, "vibrational_entropy_J_per_K_mol_atoms": {"50 K": 1.9, "100 K": 7.5, "200 K": 18.6, "298 K": 27.0, "600 K": 43.4, "1000 K": 55.9}, "isochoric_heat_capacity_J_per_K_mol_atoms": {"50 K": 4.6, "100 K": 12.0, "200 K": 19.6, "298 K": 22.2, "600 K": 24.2, "1000 K": 24.7}, "isochoric_specific_heat_at_298_K_J_per_g_K": 0.355, "mean_on_site_force_constant_N_per_m": {"La": 120, "Co": 170, "Si": 168}, "rms_displacement_along_one_axis_at_298_K_Å": {"La": 0.072, "Co": 0.071, "Si": 0.077}, "rms_displacement_along_one_axis_at_0_K_Å": {"La": 0.034, "Co": 0.04, "Si": 0.048}, "rms_displacement_by_axis_at_298_K_Å": {"La": {"c": 0.076, "perpendicular to c": 0.07}, "Co": {"c": 0.076, "perpendicular to c": 0.068}, "Si": {"c": 0.093, "perpendicular to c": 0.068}}}, "structure": {"cell": {"a": 4.017, "c": 10.055}, "sites": [["La", "2a", 0, 0, 0], ["Co", "4d", 0, 0.5, 0.25], ["Si", "4e", 0, 0, 0.3578]], "relaxed_in": "r²SCAN", "starting_structure": "a calculated one from the Materials Project"}, "ground_state": {"method": "r²SCAN", "program": "dft", "energy_above_hull_meV_per_atom": 0, "magnetic_order": "antiferromagnetic"}, "notes_on_the_results": {"notes": ["The zone's boundary is listed only where a wave doubles the cell. The softest mode there has 53% of its kinetic energy on La, 26% on Si and 21% on Co.", "The forces are those of its calculated antiferromagnetic order at 0 K.", "The remaining notes are on the crystal's structure and ground state.", "In its magnetic order, a distortion strains the crystal by up to 1.3%, which is averaged out in the structure that is given."]}, "run_times": {"this_property": ["r²SCAN single point, 36 runs (spin-polarised): from 18 s (10 atoms, 576 k-points) to 3.8 min (20 atoms, 288 k-points) on 16 vCPUs (AMD EPYC), summing to 58 min.", "phonopy, phonon spectrum and thermal properties from given force constants (5 atoms): 1 s on 4 vCPUs (AMD EPYC).", "phonopy, phonon density of states from given force constants (5 atoms): 2 s on 4 vCPUs (AMD EPYC).", "phonopy, phonon dispersion from given force constants (5 atoms): 1 s on 4 vCPUs (AMD EPYC).", "Together these used 16 vCPU-hours."]}}